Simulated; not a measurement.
{"formula": "BiCmV2O8", "space_group": "I-4m2", "property": "refractive index and optical absorption", "method": {"name": "r²SCAN by independent particles, moved to HSE06's gap, without excitons, local fields, phonons or spin–orbit coupling", "program": "dft", "known_error": "We have no test on magnets, and in our tests on 54 other crystals with direct gaps over 1.2 eV, it missed the refractive index measured below the gap by 3% on average."}, "notes": ["In a magnet one shift for all transitions is crude, and those within an ion's own shell, which colour many such crystals, are missing. If p, d or f levels of Bi and Cm form a band edge, spin–orbit coupling mixes them, which can brighten a weak or forbidden transition, though not one that parity forbids, and can shrink the spread between polarisations. r²SCAN misplaces the f levels of Cm, so the transitions from or to them are unreliable.", "Spin–orbit coupling, which is left out, narrows the band gap by an estimated 0.72 eV, and may move the onsets by as much.", "The onsets share the error of HSE06's gap. We have no test on such magnets, and in our tests on four magnetic dioxides of actinides HSE06 missed the measured gap by 0.3 eV on average.", "The remaining notes are on the crystal's structure and ground state.", "Nearly all the compounds of Cm from which the hull is built are copies of like elements' compounds, so a missing competing phase is likelier than usual.", "With spin–orbit coupling a gap in r²SCAN is usually too narrow, so it needn't be nearer the real one than the gap without.", "r²SCAN can choose the wrong magnetic order, or give one to a crystal that really has none."], "caution": "The crystal's structure or ground state is in some doubt; see the notes after the results.", "values": {"refractive_index_at_long_wavelengths": 2.14, "electronic_permittivity": 4.57, "refractive_index_at_589_nm": 2.2, "refractive_index_at_589_nm_by_polarisation": {"across c": 2.13, "along c": 2.33}, "birefringence_at_long_wavelengths": 0.18, "birefringence_at_589_nm": 0.197, "abbe_number": 26, "onset_of_direct_absorption_at_1_per_μm_eV": 4.65, "onset_above_band_gap_eV": 0.49, "onset_of_direct_absorption_at_10_per_μm_eV": 4.73, "direct_absorption_at_589_nm_per_μm": 0, "efficiency_of_an_ideal_solar_cell_0.5_μm_thick_by_direct_absorption_percent": 0.0}, "structure": {"cell": {"a": 7.305, "c": 6.425}, "sites": [["Bi", "2a", 0, 0, 0], ["Cm", "2c", 0, 0.5, 0.25], ["V", "2b", 0, 0, 0.5], ["V", "2d", 0, 0.5, 0.75], ["O", "8i", 0.1812, 0, 0.6692], ["O", "8i", 0.3196, 0, 0.0802]], "relaxed_in": "r²SCAN", "starting_structure": "a calculated one, made by putting other elements into a structure from the Materials Project or the Crystallography Open Database, with its cell estimated from like compounds, by learned potentials and a fit to DFT's volumes"}, "ground_state": {"method": "r²SCAN", "program": "dft", "energy_above_hull_meV_per_atom": 2, "magnetic_order": "ferromagnetic", "kind_of_order_is_decided_in_this_method": false}, "notes_on_the_results": {"notes": ["Every transition is moved up by 1.58 eV, which makes the least direct gap 4.47 eV, as in HSE06. The band gap in HSE06 is 4.16 eV, and without phonons nothing is absorbed between the two.", "The transition across r²SCAN's least direct gap, at Γ, is weak: its Kane energy 2|p|²/m is 0.18 eV, as a mean over polarisations (0.27 across c and 0.00 along c). That is summed over the 2 transitions within about 0.03 eV of the lowest. The first transition at that point whose mean Kane energy is 1 eV or more lies 1.25 eV higher.", "Some polarisation reaches 1 per μm at 4.55 eV, and at 4.66 eV all of them do, a spread of 0.10 eV. By axis, it is first reached at 4.55 eV across c and 4.66 eV along c.", "Up to 11 eV, the mean ε₂, smoothed by 0.1 eV, has peaks of 3.7 at 5.5 eV, 5.8 at 6.1 eV, 6.4 at 6.9 eV and 6.6 at 8.7 eV.", "The remaining notes are on the crystal's structure and ground state.", "The magnetic order is undecided, since the lowest states are too close to rank with confidence.", "The gap depends on the order: in r²SCAN and on the same k-points, another state, with opposed spins and no net moment, has a gap that is 0.17 eV wider.", "Without spin–orbit coupling, a wide gap in r²SCAN of an oxide of Bi is typically within about 10% of the measured edge of absorption."]}, "run_times": {"this_property": ["HSE06 single point with band energies (12 atoms, 45 k-points, bands at 7 k-points, spin-polarised): 12 min on 16 vCPUs (AMD EPYC).", "r²SCAN single point with independent-particle optics, 2 runs (12 atoms, 256 k-points, spin-polarised): 65 s (1 k-point for the optics, 42 empty bands) and 5.1 min (59 empty bands, k·p interpolation between the k-points) on 4 vCPUs (AMD EPYC).", "Together these used 3.6 vCPU-hours."]}}